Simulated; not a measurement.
{"formula": "RaDyAgTe3", "space_group": "Cmcm", "property": "relaxed structure and formation energy", "method": {"name": "r²SCAN+rVV10", "program": "our DFT code", "known_error": "On compounds with a large volume per atom in our tests, it missed measured formation enthalpies by 0.06 eV per atom and volumes by 1.7% on average."}, "notes": ["DFT took every step of the relaxation. No distortion of lower symmetry was looked for, except any that an order of spins or orbitals brings, so the crystal may be unstable against one.", "The values with spin–orbit coupling rest on a further run, with no atom moved. All the others leave it out. In our tests on six compounds, our DFT code and VASP differed by 0.01 eV per atom on average in the coupling's effect on the formation energy.", "The hull is built from a list of measured and predicted phases of these elements, in the same method. Most of those were relaxed by a learned potential and then loosely by DFT, which in a few left the potential's cell as it was.", "A label such as Te1 counts that element's sites, in the structure's order.", "Our list of phases has no other structure of this formula, so none was compared.", "Nearly all the compounds of Ra from which the hull is built are copies of like elements' compounds, so a missing competing phase is likelier than usual.", "Dy is calculated as trivalent, with its 4f electrons held in the core, so their moment and levels are left out. Its PAW file is pslibrary's, regenerated with an added f projector that was set by agreement with VASP.", "Holding 4f in the core leaves false steps in formation energy from one lanthanide to the next. The energy above the hull mostly cancels these steps. A frozen 4f shell overstates the lanthanides' contraction. In our r²SCAN tests against measured cells, insulators' volumes were typically 2% too large with Pr or Nd and 1 to 2% too small with Dy to Tm, against 0.5% too large with Y, La or Lu.", "Radium has no stable isotope, so this crystal is radioactive.", "r²SCAN+rVV10 puts Cu's and Ag's filled d levels too high, so such a compound's gap is typically 0.6 to 1.1 eV too narrow, and can close.", "With spin–orbit coupling a gap in r²SCAN+rVV10 is usually too narrow, so it needn't be nearer the real one than the gap without.", "Its values with spin–orbit coupling are our DFT code's without it, plus the changes that VASP finds in r²SCAN, since our DFT code can't add it with our PAW files that hold 4f electrons in the core."], "structure": {"cell": {"a": 4.537, "b": 15.213, "c": 11.459}, "sites": [["Ag", "4c", 0, 0.4667, 0.25], ["Ra", "4c", 0, 0.7536, 0.25], ["Dy", "4a", 0, 0, 0], ["Te", "4c", 0, 0.0746, 0.25], ["Te", "8f", 0, 0.3639, 0.0483]], "relaxed_in": "r²SCAN+rVV10", "before_relaxation": {"source": "a guess, made by putting other elements into another crystal's structure, with its cell estimated from like compounds, by learned potentials and a fit to DFT's volumes", "space_group": "Cmcm", "cell": {"a": 4.6, "b": 15.357, "c": 11.566}, "sites": [["Ag", "4c", 0, 0.4689, 0.25], ["Ra", "4c", 0, 0.7565, 0.25], ["Dy", "4a", 0, 0, 0], ["Te", "4c", 0, 0.0795, 0.25], ["Te", "8f", 0, 0.3623, 0.051]]}}, "values": {"formation_energy_eV_per_atom": -1.46, "energy_above_hull_meV_per_atom": 0, "band_gap_eV": 1.05, "gap_is_direct": false, "least_direct_gap_eV": 1.37, "density_g_per_cm3": 7.38, "volume_Å3_per_atom": 32.96, "magnetic_order_without_4f_moments": "none", "formation_energy_with_spin_orbit_eV_per_atom": -1.444, "band_gap_with_spin_orbit_eV": 0.79, "least_direct_gap_with_spin_orbit_eV": 1.15, "dimensions_of_bonding": 3, "is_polar": false, "nearest_neighbours_Å": {"Ag–Te": 2.79, "Dy–Te": 3.08, "Ra–Te": 3.54}, "neighbours": {"Ag": "4 Te (2 at 2.79 and 2 at 2.80 Å) [AgTe₄ tetrahedron]", "Ra": "8 Te (2 at 3.54, 4 at 3.65 and 2 at 3.86 Å)", "Dy": "6 Te (2 at 3.08 and 4 at 3.12 Å) [DyTe₆ octahedron, angles 85 to 95°]", "Te1": "2 Ag at 2.80 Å (108° apart), 2 Dy at 3.08 Å and 2 Ra at 3.54 Å", "Te2": "1 Ag at 2.79 Å, 2 Dy at 3.12 Å and 3 Ra (2 at 3.65 and 1 at 3.86 Å)"}, "shortest_distances_of_other_pairs_Å": {"Ag–Dy": 3.69, "Ag–Ra": 3.96}, "lowest_mixture_of_other_formulas": [{"formula": "RaDy2Te4", "space_group": "Pnma", "share_of_atoms": 0.583, "formation_energy_eV_per_atom": -1.812, "structure_is_by_analogy": true}, {"formula": "RaAg2Te2", "space_group": "Pnma", "share_of_atoms": 0.417, "formation_energy_eV_per_atom": -0.886, "structure_is_by_analogy": true}], "energy_above_that_mixture_meV_per_atom": -34}, "notes_on_the_results": {"notes": ["Through its 4 Te, Ag shares edges with 3 Ra and 4 Dy, and corners with 2 Ag (Ag–Te–Ag 108°) and 4 Ra. Through its 8 Te, Ra shares faces with 2 Ra, edges with 3 Ag, 4 Ra and 6 Dy, and corners with 4 Ag and 4 Dy. Through its 6 Te, Dy shares edges with 4 Ag, 6 Ra and 2 Dy, and corners with 4 Ra and 2 Dy (Dy–Te–Dy 137°).", "The formation energy is relative to fcc Ag, bcc Ra, hcp Dy (taken without spin, though weak 5d moments would lower that metal by about 20 meV per atom in r²SCAN with 4f frozen) and trigonal Te.", "The relaxed crystal is itself among the listed phases, one built by analogy with a form of BaYAgTe₃.", "No moments survive from a start with parallel spins.", "The band gap is indirect, from Γ to the zone-boundary point k = (0, 1, 0). The least direct gap lies at the zone-boundary point k = (0, 1, 0). Here k is in the reciprocal axes of the conventional cell.", "In VASP's r²SCAN, the gap with spin–orbit coupling is 0.83 eV, against 1.09 eV without it. Its band edges weren't searched for again with spin–orbit coupling, so its gap with that may be too wide."]}, "run_times": {"relaxation_and_ground_state": ["Our DFT code, r²SCAN+rVV10 single point, 2 runs (12 atoms): 30 s (120 k-points) and 67 s (24 k-points, spin-polarised) on 4 vCPUs (AMD EPYC).", "Our DFT code, r²SCAN+rVV10 relaxation (12 atoms, 24 k-points, 6 steps): 98 s on 4 vCPUs (AMD EPYC).", "Our DFT code, r²SCAN+rVV10 single point with band energies (12 atoms, 24 k-points, bands at 49 k-points): 12 s on 16 vCPUs (AMD EPYC).", "Our DFT code, r²SCAN+rVV10 single point with band energies (12 atoms, 24 k-points, bands at 8 k-points): 30 s on 4 vCPUs (AMD EPYC)."]}}